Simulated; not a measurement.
{"formula": "CaFe2Ga3", "space_group": "Cmcm", "property": "relaxed structure and formation energy", "method": {"name": "r²SCAN", "program": "dft", "known_error": "On magnetic metals in our tests, it missed measured formation enthalpies by 0.08 eV per atom and volumes by 2% on average. Its competing phases and elements may have used any of our builds. Put on one zero, their energies agreed within 0.13 meV per atom in nine of ten, but about one magnetic run in fifty ended in another state."}, "notes": ["A learned potential took the relaxation's first steps, and DFT finished it. No distortion of lower symmetry was looked for, except any that an order of spins or orbitals brings, so the crystal may be unstable against one.", "The hull is built from a list of measured and predicted phases of these elements, in the same method. Most of those were relaxed by a learned potential and then loosely by DFT, which in a few left the potential's cell as it was.", "In our tests the cohesive energies of 22 transition metals missed by 0.4 eV per atom on average, and a compound carries its elements' errors in proportion.", "The states at the Fermi level are averaged over about 0.1 eV.", "A label such as Ga1 counts that element's sites, in the structure's order.", "Our list of phases has no other structure of this formula, so none was compared.", "r²SCAN puts the magnetic metals Cr, Fe and Co too low in energy beside many of their compounds, so one that has been made can seem unstable, most of all where that element is among its competing phases. In our tests, the formation energies of CoSb, Co₂P, Zr₂Co, HfCo₂, FeGe, FeSi and Cr₃Si lay about 0.1 to 0.2 eV per atom above measured ones, but those of Pt's alloys with Cr or Fe (CrPt₃, FePt, FePt₃ and Fe₃Pt) lay about as far below.", "r²SCAN can give a metal moments that are too large, or that the real one lacks, and can choose the wrong order."], "structure": {"cell": {"a": 9.964, "b": 8.235, "c": 5.072}, "sites": [["Ca", "4c", 0, 0.1743, 0.25], ["Fe", "8e", 0.288, 0, 0], ["Ga", "4c", 0, 0.5586, 0.25], ["Ga", "8g", 0.1973, 0.7688, 0.25]], "relaxed_in": "r²SCAN", "before_relaxation": {"source": "a calculated one from the Open Quantum Materials Database", "space_group": "Cmcm", "cell": {"a": 9.827, "b": 8.028, "c": 5.123}, "sites": [["Ca", "4c", 0, 0.1602, 0.25], ["Fe", "8e", 0.2882, 0, 0], ["Ga", "4c", 0, 0.5442, 0.25], ["Ga", "8g", 0.1955, 0.7714, 0.25]]}}, "values": {"formation_energy_eV_per_atom": -0.265, "energy_above_hull_meV_per_atom": 100, "cohesive_energy_eV_per_atom": 3.59, "band_gap_eV": 0.0, "states_at_fermi_level_per_eV_per_atom": 0.51, "unenhanced_sommerfeld_coefficient_mJ_per_K2_per_mol_of_atoms": 1.21, "density_g_per_cm3": 5.76, "volume_Å3_per_atom": 17.34, "magnetic_order": "antiferromagnetic", "kind_of_order_is_decided_in_this_method": true, "net_moment_μB_per_formula_unit": 0.0, "dimensions_of_bonding": 3, "is_polar": false, "nearest_neighbours_Å": {"Fe–Ga": 2.46, "Ca–Ga": 3.11}, "neighbours": {"Ca": "11 Ga (9 at 3.11 to 3.36 and 2 at 3.88 Å), 8 Fe (4 at 3.45 and 4 at 3.64 Å) and 2 Ca at 3.83 Å", "Fe": "6 Ga (2 at 2.46, 2 at 2.51 and 2 at 2.55 Å), 2 Fe at 2.54 Å and 2 Ca at 3.45 Å", "Ga1": "4 Fe at 2.51 Å, 4 Ga (2 at 2.62 and 2 at 2.71 Å) and 3 Ca (1 at 3.16 and 2 at 3.36 Å)", "Ga2": "4 Fe (2 at 2.46 and 2 at 2.55 Å), 3 Ga (1 at 2.62 and 2 at 2.76 Å) and 4 Ca (1 at 3.11, 2 at 3.24 and 1 at 3.88 Å) [2 more Ga at 3.85 to 3.93 Å]"}, "lowest_mixture_of_other_formulas": [{"formula": "Fe3Ga", "space_group": "Pm-3m", "share_of_atoms": 0.444, "formation_energy_eV_per_atom": -0.126, "structure_is_from": "the Materials Project"}, {"formula": "CaGa2", "space_group": "P6_3/mmc", "share_of_atoms": 0.417, "formation_energy_eV_per_atom": -0.601, "structure_is_from": "the Materials Project"}, {"formula": "CaGa4", "space_group": "I4/mmm", "share_of_atoms": 0.139, "formation_energy_eV_per_atom": -0.422, "structure_is_from": "the Materials Project"}], "energy_above_that_mixture_meV_per_atom": 100}, "notes_on_the_results": {"notes": ["The formation energy is relative to fcc Ca, ferromagnetic bcc Fe and α-Ga.", "The relaxed crystal is itself among the listed phases, one built by analogy with a form of CaNi₂Ga₃."]}, "run_times": {"relaxation_and_ground_state": ["The learned potential PET-OMat, first guess at the structure, which DFT may not use (12 atoms): 10 s on 4 vCPUs (AMD EPYC).", "r²SCAN single point, 5 runs (12 atoms): from 20 s (200 k-points, light settings) to 68 s (200 k-points, spin-polarised, light settings) on 4 vCPUs (Intel Xeon), summing to 4.3 min.", "r²SCAN single point, 24 runs (spin-polarised): from 13 s (12 atoms, 200 k-points, light settings) to 69 s (24 atoms, 108 k-points, light settings) on 16 vCPUs, summing to 12 min.", "r²SCAN relaxation, 5 runs (spin-polarised): from 39 s (12 atoms, 192 k-points, 7 steps) to 2.4 min (12 atoms, 192 k-points, 13 steps) on 16 vCPUs (Intel Xeon), summing to 7.6 min.", "r²SCAN single point with band energies (12 atoms, 448 k-points, bands at 185 k-points, spin-polarised): 75 s on 16 vCPUs (Intel Xeon).", "Together these used 5.9 vCPU-hours."]}}